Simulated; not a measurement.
{"formula": "Cs2HgCl4", "space_group": "Pnma", "property": "band gap", "method": {"name": "HSE06, without phonons or spin–orbit coupling, but for the values that name the coupling", "program": "dft"}, "notes": ["The change that spin–orbit coupling makes to the gap is from HSE06 made self-consistent with it."], "structure": {"cell": {"a": 9.87, "b": 7.431, "c": 13.136}, "sites": [["Cs", "4c", 0.0187, 0.25, 0.1714], ["Cs", "4c", 0.3848, 0.25, 0.9145], ["Hg", "4c", 0.2877, 0.25, 0.577], ["Cl", "4c", 0.0351, 0.25, 0.9024], ["Cl", "4c", 0.1778, 0.25, 0.4036], ["Cl", "8d", 0.1729, 0.517, 0.6545]], "relaxed_in": "r²SCAN+rVV10", "starting_structure": "a calculated one from the Materials Project"}, "values": {"band_gap_eV": 4.23, "gap_type": "direct", "valence_top_at": "Γ", "conduction_bottom_at": "Γ", "least_direct_gap_eV": 4.23, "band_gap_with_spin_orbit_eV": 4.22, "least_direct_gap_with_spin_orbit_eV": 4.22}, "ground_state": {"method": "r²SCAN+rVV10", "program": "dft", "energy_above_hull_meV_per_atom": 17, "band_gap_eV": 3.34, "band_gap_with_spin_orbit_eV": 3.33, "magnetic_order": "none"}, "notes_on_the_results": {"notes": ["The remaining notes are on the crystal's structure and ground state.", "The crystal lies 17 meV per atom above another structure of this formula, one built by analogy with a form of Cs₂CdCl₄, in space group I4/mmm."], "on_the_method": {"known_error": "In our tests on ten ionic halides to which it gave 4 to 6 eV, HSE06 was 1.1 to 2.6 eV narrower than the measured band gap."}}, "run_times": {"this_property": ["HSE06 single point with band energies (28 atoms, 8 k-points, bands at 4 k-points): 28 s on 32 vCPUs (AMD EPYC).", "HSE06 single point (28 atoms, 4 k-points): 17 s on 32 vCPUs (AMD EPYC).", "HSE06+SOC single point (28 atoms, 4 k-points): 71 s on 32 vCPUs (AMD EPYC).", "Together these used 62 vCPU-minutes."]}}